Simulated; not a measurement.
{"formula": "C14H12F12I2N2", "space_group": "P-1", "property": "spin–orbit splittings at the band edges", "method": {"name": "r²SCAN with spin–orbit coupling", "program": "dft", "known_error": "In our tests on 11 semiconductors with no atom heavier than tellurium, r²SCAN's split-off energies were typically 5% under the measured ones (in Carrier and Wei, arXiv:cond-mat/0403409), while its gaps are usually too narrow, and its spin splittings have had only one test against measurement (Sakano et al., arXiv:1205.3005)."}, "notes": ["The bands, and so the gap, were made self-consistent with spin–orbit coupling, with no atom moved.", "The crystal has an inversion, which with time reversal keeps every level twofold, so no band's spins are split.", "Coordinates of k are in the reciprocal axes of the conventional cell.", "The remaining notes are on the crystal's structure and ground state.", "In a crystal of molecules, the gap in r²SCAN+rVV10 was typically 35 to 45% narrower than by G₀W₀ in our tests.", "With spin–orbit coupling a gap in r²SCAN+rVV10 is usually too narrow, so it needn't be nearer the real one than the gap without."], "structure": {"cell": {"a": 5.076, "b": 9.564, "c": 10.33, "alpha": 78.3, "beta": 78.11, "gamma": 83.32}, "sites": [["C", "2i", 0.0034, 0.092, 0.2793], ["C", "2i", 0.0664, 0.9776, 0.9334], ["C", "2i", 0.1404, 0.0479, 0.1452], ["C", "2i", 0.198, 0.1236, 0.3519], ["C", "2i", 0.2526, 0.6151, 0.2856], ["C", "2i", 0.3853, 0.5142, 0.0604], ["C", "2i", 0.4806, 0.5796, 0.1685], ["H", "2i", 0.1172, 0.9924, 0.656], ["H", "2i", 0.1363, 0.8127, 0.737], ["H", "2i", 0.1957, 0.0602, 0.8722], ["H", "2i", 0.1992, 0.8798, 0.9526], ["H", "2i", 0.2676, 0.1315, 0.0859], ["H", "2i", 0.2739, 0.951, 0.165], ["N", "2i", 0.3591, 0.1495, 0.4059], ["I", "2i", 0.4093, 0.7165, 0.4207], ["F", "2i", 0.0617, 0.7054, 0.2322], ["F", "2i", 0.1394, 0.4946, 0.3515], ["F", "2i", 0.1912, 0.6047, 0.0104], ["F", "2i", 0.2807, 0.3893, 0.1221], ["F", "2i", 0.332, 0.5136, 0.7793], ["F", "2i", 0.4064, 0.2975, 0.8939]], "relaxed_in": "r²SCAN+rVV10", "starting_structure": "a measured one from the Crystallography Open Database"}, "values": {"r²SCAN_gap_without_the_coupling_eV": 4.22, "r²SCAN_gap_with_the_coupling_eV": 4.07, "valence_top_at": "zone-boundary point k = (0, 0.5, 0.5)", "conduction_bottom_at": "near k = (0.48, 0.27, 0.62)", "valence_spin_splitting_meV": 0, "valence_spin_splitting_coefficient_α_eV_Å": 0, "conduction_spin_splitting_meV": 0, "conduction_spin_splitting_coefficient_α_eV_Å": 0}, "ground_state": {"method": "r²SCAN+rVV10", "program": "dft", "energy_above_hull_meV_per_atom": 325, "magnetic_order": "none"}, "notes_on_the_results": {"notes": ["Without the coupling, the valence edge at the zone-boundary point k = (0.5, 0.5, 0.5) has three levels within 464 meV. With it, the second pair of levels there lies 340 meV lower than the first, and the third 714 meV lower. The closest fit to one threefold level has a split-off energy of 445 meV. That doesn't count as a value, since levels so far apart may be unrelated, and fit by chance.", "Without the coupling, the conduction edge isn't a threefold level that lies clear of the other bands, so it gets no split-off energy.", "The remaining notes are on the crystal's structure and ground state.", "Its volume ends 6% smaller than in the measured structure from which it began. The calculation leaves out thermal and zero-point expansion."]}, "run_times": {"this_property": ["r²SCAN single point, 2 runs (42 atoms): 8 s (20 k-points) and 17 s (84 k-points) on 16 vCPUs (Intel Xeon).", "r²SCAN single point with band energies, 3 runs (42 atoms, 20 k-points): from 19 s (bands at 111 k-points) to 20 s (bands at 30 k-points) on 16 vCPUs (Intel Xeon), summing to 59 s.", "r²SCAN+SOC single point with band energies (42 atoms, 20 k-points, with a search for the band edges over many further k-points): 41 s on 16 vCPUs (Intel Xeon).", "Together these used 33 vCPU-minutes."]}}